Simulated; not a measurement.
{"formula": "BaScHS2", "space_group": "P4/mmm", "property": "refractive index and optical absorption", "method": {"name": "r²SCAN by independent particles, moved to HSE06's gap, without excitons, local fields, phonons or spin–orbit coupling", "program": "dft", "known_error": "In our tests on 54 crystals with direct gaps over 1.2 eV, it missed the refractive index measured below the gap by 3% on average, while Abbe numbers were about a quarter too high, and absorption near the edge was often only half the measured."}, "notes": ["The onsets share the error of HSE06's gap. In our tests on 150 semiconductors to which it gave 1 to 4 eV, HSE06 missed the measured gap by 0.3 eV on average, and was up to about 1 eV too narrow in ionic ones.", "The remaining notes are on the crystal's structure and ground state.", "The gap in r²SCAN is typically 20 to 30% too narrow, by our tests."], "caution": "Some of these results are doubtful; see the notes after them.", "structure": {"cell": {"a": 5.074, "c": 4.132}, "sites": [["Ba", "1a", 0, 0, 0], ["Sc", "1d", 0.5, 0.5, 0.5], ["H", "1c", 0.5, 0.5, 0], ["S", "2e", 0, 0.5, 0.5]], "relaxed_in": "r²SCAN", "starting_structure": "a calculated one from the Alexandria database"}, "values": {"refractive_index_at_long_wavelengths": 2.4, "electronic_permittivity": 5.76, "refractive_index_at_589_nm": 2.61, "refractive_index_at_589_nm_by_polarisation": {"across c": 2.75, "along c": 2.3}, "birefringence_at_long_wavelengths": 0.301, "birefringence_at_589_nm": 0.451, "abbe_number": null, "onset_of_direct_absorption_at_1_per_μm_eV": 2.76, "onset_above_band_gap_eV": 0.42, "onset_of_direct_absorption_at_10_per_μm_eV": 2.88, "direct_absorption_at_589_nm_per_μm": 0, "efficiency_of_an_ideal_solar_cell_0.5_μm_thick_by_direct_absorption_percent": 6.3}, "ground_state": {"method": "r²SCAN", "program": "dft", "energy_above_hull_meV_per_atom": 32, "magnetic_order": "none"}, "notes_on_the_results": {"notes": ["Every transition is moved up by 0.66 eV, which makes the least direct gap 2.76 eV, as in HSE06. The band gap in HSE06 is 2.34 eV, and without phonons nothing is absorbed between the two.", "The transition across r²SCAN's least direct gap, at R, is allowed: its Kane energy 2|p|²/m is 2.28 eV, as a mean over polarisations (3.4 across c and 0.00 along c).", "Some polarisation reaches 1 per μm at 2.76 eV, and at 3.23 eV all of them do, a spread of 0.47 eV. By axis, it is first reached at 2.76 eV across c and 3.23 eV along c.", "Up to 10 eV, the mean ε₂, smoothed by 0.1 eV, has peaks of 6.8 at 4.7 eV and 7.8 at 7.0 eV.", "The mean index rises by 0.2449 from 656 to 486 nm, for an Abbe number of 6.6, which doesn't count, since with phonons the crystal would absorb some of that light across its indirect gap.", "Sunlight (AM1.5G) offers 8.3 mA/cm² above the band gap of 2.34 eV, of which a film 500 nm thick on a mirror, with no reflection at its front, absorbs 3.4 by direct transitions. With only the radiative loss of a perfect absorber with that gap, a film's efficiency would be 6.3%. With so indirect a gap a real film also absorbs with a phonon's help, as silicon does, and could be far more efficient."]}, "run_times": {"this_property": ["HSE06 single point with band energies (5 atoms, 108 k-points, bands at 4 k-points): 8 s on 16 vCPUs (Intel Xeon).", "r²SCAN single point with independent-particle optics (5 atoms, 144 k-points, 36-point k-mesh for the optics, 48 bands, k·p interpolation between the k-points): 39 s on 4 vCPUs (Intel Xeon).", "r²SCAN single point with independent-particle optics (5 atoms, 144 k-points, 1 k-point for the optics, 19 empty bands): 8 s on 4 vCPUs (Intel Xeon).", "Together these used 5.3 vCPU-minutes."]}}